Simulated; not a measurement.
{"formula": "RbZn4P3", "space_group": "P4/mmm", "property": "Raman spectrum", "method": {"name": "harmonic modes at Γ, from force constants, Born charges and Raman tensors by perturbation theory in r²SCAN, with Placzek's formula for a powder's areas at 532 nm and 300 K, off resonance", "program": "The DFT code, with our own scripts for the modes, their symmetries and their areas", "known_error": "In our tests on 40 insulators, half of 110 measured Raman lines were met within 1.4%, and nine in ten within 7%."}, "notes": ["Strongest means of largest area. Widths aren't calculated, and a narrow line may stand taller.", "Only a few kinds of bond are examined in naming a mode's motion, so it may also stretch others."], "caution": "Some of these results are doubtful; see the notes after them.", "structure": {"cell": {"a": 4.033, "c": 10.14}, "sites": [["Rb", "1a", 0, 0, 0], ["Zn", "4i", 0, 0.5, 0.3444], ["P", "1b", 0, 0, 0.5], ["P", "2h", 0.5, 0.5, 0.2175]], "relaxed_in": "r²SCAN", "starting_structure": "a measured one from the Crystallography Open Database"}, "values": {"lines_allowed_by_symmetry": 6, "strongest_line_cm-1": null, "strongest_line_percent_of_area": null, "strongest_line_efficiency_1e-9_per_cm_per_sr": null, "total_efficiency_1e-9_per_cm_per_sr": null, "lines": [{"frequency_cm-1": 66, "symmetry": "Eg", "area_percent_of_strongest": null, "kinetic_energy_and_motion": "Zn 84%, P 16%"}, {"frequency_cm-1": 127, "symmetry": "Eg", "area_percent_of_strongest": null, "kinetic_energy_and_motion": "Zn 86%"}, {"frequency_cm-1": 130, "symmetry": "B1g", "area_percent_of_strongest": null, "kinetic_energy_and_motion": "Zn 100%"}, {"frequency_cm-1": 131, "symmetry": "A1g", "area_percent_of_strongest": null, "kinetic_energy_and_motion": "Zn 79%, P 21%"}, {"frequency_cm-1": 279, "symmetry": "Eg", "area_percent_of_strongest": null, "kinetic_energy_and_motion": "P 70%, Zn 30%; stretches Zn–P"}, {"frequency_cm-1": 320, "symmetry": "A1g", "area_percent_of_strongest": null, "kinetic_energy_and_motion": "P 79%, Zn 21%; stretches Zn–P"}], "optical_modes_by_where_symmetry_allows_them": {"Raman": "2A1g + B1g + 3Eg", "infrared": "3A2u + 4Eu", "neither Raman nor infrared": "B2u"}, "mean_electronic_permittivity": 8.5}, "ground_state": {"method": "r²SCAN", "program": "dft", "energy_above_hull_meV_per_atom": 0, "magnetic_order": "none"}, "notes_on_the_results": {"notes": ["In r²SCAN the least direct gap is only 0.48 eV, under our limit of 0.7 eV, below which a response of third order depends strongly on the gap, and may not be converged. So the lines' areas are unsettled, and nothing that rests on them counts as a value.", "By the unsettled areas, the line of largest area, at 320 cm⁻¹ and of symmetry A1g, has an efficiency of 1344 × 10⁻⁹ per cm and steradian, and 41% of the area of all the lines. Together, they have 3314 × 10⁻⁹ per cm and steradian.", "The line at 131 cm⁻¹ is 69% as strong as the strongest, so the calculation's error could make them change places.", "In the vibration at 320 cm⁻¹, with the largest move of an atom taken as 0.1 Å, the first-order changes of length include −0.02 to +0.07 Å for Zn–P (2.39 to 2.56 Å long, and changing most at 2.39) and −0.06 Å for Rb–P (3.61 Å long).", "For the three strongest lines by the unsettled areas, the sites with at least 15% of the kinetic energy are: P2 (79%) and Zn (21%) in the A1g line at 320 cm⁻¹; Zn (79%) and P2 (21%) in the A1g line at 131 cm⁻¹; Zn (84%) and P2 (16%) in the Eg line at 66 cm⁻¹. An element's sites are numbered in the structure's order.", "With a least direct gap of only 0.48 eV in r²SCAN, the Raman strengths are rough, and in our test a gap of 1.2 eV gave ZnO the wrong strongest line. They grow fast as a gap narrows, so any error in the gap shows in them, and a laser of 2.33 eV that is near the real gap, or above it, gives other strengths, by resonance.", "A separate calculation of its harmonic spectrum, by frozen waves, found no imaginary mode at its own wavevectors.", "The remaining notes are on the crystal's structure and ground state.", "Learned potentials relaxed some other structures of this formula and put them higher, and DFT didn't calculate them, so one may still be lower.", "In r²SCAN, a gap as narrow as this crystal's is often half the real one, or less."]}, "run_times": {"this_property": ["r²SCAN DFPT Γ-point phonons, permittivity and Born charges with their ground state (8 atoms, 256 k-points, further k-points of its own for the field's response): 58 s on 16 vCPUs (AMD EPYC).", "r²SCAN DFPT Raman tensors and χ⁽²⁾ with their ground state (8 atoms, 108 k-points, 1,350-point k-mesh for the density and further k-points of its own for the field's response): 4.4 min on 16 vCPUs (Intel Xeon).", "Together these used 86 vCPU-minutes."]}}